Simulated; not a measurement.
{"material": "Bi(0001) on WB(112) (α-MoB structure)", "family": "metal films on borides", "design": {"metal": "Bi(0001)", "substrate": "WB(112)"}, "interface": "Bi(0001) on WB(112) (α-MoB structure)", "metal_structure": "α-arsenic", "model": "A clean film on a clean face, at 0 K. It is strained to a common cell with at least six of its atoms to a layer, and never to a smaller one or a multiple of that, even where the two lattices match, so it usually meets the face at many different sites. The work of adhesion is the work to part them, or twice the metal's surface energy if that is less. The contact angle follows from it by the Young–Dupré equation.", "method": "r²SCAN+rVV10 with PAW at 450 eV, in the DFT code. The learned potential PET-MAD searched for the face's reconstruction and the film's placing, and DFT relaxed the lowest that it found, with the ceramic's lower half held and the film's outer layers rigid. There is no dipole correction. Each material's crystal and surface energy, and an insulator's band edges, were calculated once beforehand, and aren't among this design's timed runs.", "check_against_measurements": {"summary": "The work of adhesion was compared with published wetting, mostly read at second hand (Samsonov 1973, Passerone 2006 and 2007, and others). Nearly all is of liquid drops, whose works were divided by 0.78, the median ratio of the liquids' measured tensions to the calculated surface energies. On 18 pairs, changes were 1.21 J/m² off, against 1.36 for predicting none. All 18 were calculated to wet fully, though 13 were measured at over 90°, perhaps on oxidised faces. Each value is then twice the metal's surface energy, whatever the substrate. With one disputed pair, Cu on TiB₂, the method is no better than predicting no change. The height is unchecked. Those pairs are all on TiB₂, ZrB₂ and HfB₂, so the other borides are unchecked, as are films of Sb, Bi and compounds.", "properties": {"work of adhesion": {"bar": "missed, with an error in a change of 1.21 J/m² where at most 0.45 was allowed, and 55% of signs right where 80% were needed", "least_change_taken_as_resolved": "1.3 J/m²"}}}, "known_limit": "The work to part is the strained film's, while the metal's surface energy is the unstrained one. The contact angle, the cap on the work of adhesion and any interface energy therefore mix the two, and may be biased where the strain changes the film's area by over 5%, as it does in this cell. The size of that bias wasn't calculated.", "warnings": ["To fit the cell, the film is strained by over 7% in one direction, far more than a thick film would hold. The work to part is that strained film's, while the metal's surface energy, which sets the contact angle and caps the work of adhesion, is the unstrained one.", "There is no spin–orbit coupling, which weakens the bonds of metallic bismuth, and lowers the conduction edge of a compound of lead or bismuth."], "work_of_adhesion_J_per_m2": 0.62, "work_to_part_J_per_m2": 1.06, "work_to_part_before_sides_relax_J_per_m2": 1.25, "work_to_part_by_PET_MAD_J_per_m2": 0.65, "given_back_as_sides_relax_J_per_m2": {"film": 0.11, "ceramic": 0.08}, "contact_angle_degrees": 0, "metal_surface_energy_J_per_m2": 0.31, "ceramic_surface_energy_mean_of_both_faces_J_per_m2": 2.81, "first_layer_above_highest_ceramic_atom_angstrom": 2.43, "first_layer_to_nearest_ceramic_atom": {"Bi–B": {"least_angstrom": 2.91, "mean_angstrom": 3.13, "film_atoms": 7, "film_atoms_near_the_least": 6, "near_means_within_angstrom": 0.35}, "Bi–W": {"least_angstrom": 2.87, "mean_angstrom": 2.95, "film_atoms": 7, "film_atoms_near_the_least": 7, "near_means_within_angstrom": 0.35}}, "in_the_top_angstrom_of_a_cell_of_the_bare_face": "4 B and 4 W", "area_angstrom2": 115.5, "film_principal_strains": [0.0085, -0.0752], "angle_as_laid_between_film_shortest_in_plane_bond_and_face_shortest_repeat_degrees": 0.0, "k_mesh": [6, 1, 1], "crystals": ["WB is indexed in I41/amd, with a = 3.124 Å, c = 16.869 Å, as DFT relaxed it. It started from the Crystallography Open Database's entry 9008954, which PET-MAD relaxed first.", "Bi is indexed in R-3m, with a = 4.521 Å, c = 12.034 Å, as DFT relaxed it. It started from the Crystallography Open Database's entry 9009658, which PET-MAD relaxed first."], "structure_relaxed_by_PET_MAD": {"cell_angstrom": [[4.417, 0.0, 0.0], [0.0, 26.156, 0.0], [0.0, 0.0, 30.866]], "elements": ["B", "B", "B", "B", "B", "B", "W", "W", "W", "W", "W", "W", "W", "W", "W", "W", "W", "W", "B", "B", "B", "B", "B", "B", "B", "B", "B", "B", "B", "B", "W", "W", "W", "W", "W", "W", "W", "W", "W", "W", "W", "W", "B", "B", "B", "B", "B", "B", "B", "B", "B", "B", "B", "B", "W", "W", "W", "W", "W", "W", "W", "W", "W", "W", "W", "W", "B", "B", "B", "B", "B", "B", "B", "B", "B", "B", "B", "B", "W", "W", "W", "W", "W", "W", "W", "W", "W", "W", "W", "W", "B", "B", "B", "B", "B", "B", "Bi", "Bi", "Bi", "Bi", "Bi", "Bi", "Bi", "Bi", "Bi", "Bi", "Bi", "Bi", "Bi", "Bi", "Bi", "Bi", "Bi", "Bi", "Bi", "Bi", "Bi", "Bi", "Bi", "Bi", "Bi", "Bi", "Bi", "Bi", "Bi", "Bi", "Bi", "Bi", "Bi", "Bi", "Bi", "Bi", "Bi", "Bi", "Bi", "Bi", "Bi", "Bi"], "positions_angstrom": [[3.302, 6.413, 5.5], [3.302, 15.132, 5.5], [3.302, 23.851, 5.5], [0.013, 2.053, 5.5], [0.013, 10.772, 5.5], [0.013, 19.491, 5.5], [2.204, 2.634, 5.838], [2.204, 11.353, 5.838], [2.204, 20.072, 5.838], [1.11, 6.994, 5.838], [1.11, 15.713, 5.838], [1.11, 24.432, 5.838], [3.298, 0.02, 6.148], [3.298, 8.739, 6.148], [3.298, 17.458, 6.148], [0.016, 4.379, 6.148], [0.016, 13.098, 6.148], [0.016, 21.817, 6.148], [2.252, 5.002, 5.744], [2.252, 13.721, 5.744], [2.252, 22.44, 5.744], [1.062, 0.642, 5.743], [1.062, 9.361, 5.743], [1.062, 18.08, 5.743], [1.091, 5.796, 7.663], [1.091, 14.515, 7.663], [1.091, 23.234, 7.663], [2.222, 1.437, 7.663], [2.222, 10.156, 7.663], [2.222, 18.874, 7.663], [0.025, 2.096, 7.854], [0.025, 10.815, 7.854], [0.025, 19.534, 7.854], [3.288, 6.456, 7.854], [3.288, 15.174, 7.854], [3.288, 23.893, 7.854], [1.104, 8.185, 8.246], [1.104, 16.904, 8.246], [1.104, 25.623, 8.246], [2.209, 3.826, 8.246], [2.209, 12.545, 8.246], [2.209, 21.264, 8.246], [0.0, 4.491, 8.42], [0.0, 13.21, 8.42], [0.0, 21.928, 8.42], [3.313, 0.132, 8.42], [3.313, 8.85, 8.42], [3.313, 17.569, 8.42], [3.302, 5.243, 9.812], [3.295, 13.964, 9.819], [3.298, 22.68, 9.817], [0.014, 0.884, 9.81], [0.008, 9.603, 9.822], [0.016, 18.326, 9.825], [2.228, 1.558, 9.959], [2.22, 10.277, 9.986], [2.229, 18.997, 9.974], [1.092, 5.919, 9.965], [1.083, 14.642, 9.976], [1.086, 23.354, 9.96], [3.291, 7.646, 10.371], [3.292, 16.371, 10.374], [3.286, 25.081, 10.366], [0.029, 3.28, 10.364], [0.012, 12.003, 10.368], [0.028, 20.723, 10.376], [2.216, 3.958, 10.556], [2.204, 12.678, 10.569], [2.215, 21.399, 10.569], [1.098, 8.324, 10.581], [1.1, 17.05, 10.585], [1.1, 25.761, 10.556], [1.063, 4.71, 12.25], [1.038, 13.416, 12.197], [1.041, 22.188, 12.246], [2.26, 0.379, 12.243], [2.228, 9.051, 12.232], [2.253, 17.802, 12.214], [0.032, 1.037, 12.045], [0.005, 9.755, 12.099], [0.024, 18.483, 12.093], [3.296, 5.374, 12.049], [3.281, 14.109, 12.079], [3.28, 22.848, 12.057], [1.083, 7.079, 12.428], [1.083, 15.816, 12.419], [1.075, 24.581, 12.418], [2.248, 2.76, 12.416], [2.216, 11.465, 12.42], [2.233, 20.235, 12.439], [0.049, 3.34, 12.677], [0.024, 12.088, 12.659], [0.038, 20.804, 12.678], [3.283, 7.695, 12.691], [3.272, 16.416, 12.657], [3.273, 25.152, 12.673], [2.136, 13.958, 15.032], [3.7, 36.388, 15.098], [2.542, 21.036, 15.308], [4.687, 17.518, 15.076], [2.811, 28.818, 15.245], [5.014, 24.897, 15.258], [5.484, 32.702, 15.27], [2.503, 16.388, 16.881], [4.322, 12.69, 16.776], [2.811, 23.61, 16.918], [4.724, 19.947, 17.081], [3.226, 31.355, 16.871], [4.988, 27.469, 16.854], [5.881, 35.177, 16.95], [4.575, 15.146, 19.742], [2.051, 11.409, 19.742], [5.206, 22.619, 19.742], [2.682, 18.882, 19.742], [5.837, 30.092, 19.742], [3.313, 26.356, 19.742], [3.944, 33.829, 19.742], [2.261, 13.9, 21.355], [4.154, 36.32, 21.355], [2.892, 21.374, 21.355], [4.786, 17.637, 21.355], [3.524, 28.847, 21.355], [5.417, 25.11, 21.355], [6.048, 32.583, 21.355], [2.472, 16.391, 23.753], [4.365, 12.655, 23.753], [3.103, 23.865, 23.753], [4.996, 20.128, 23.753], [3.734, 31.338, 23.753], [5.627, 27.601, 23.753], [6.258, 35.074, 23.753], [4.575, 15.146, 25.366], [2.051, 11.409, 25.366], [5.206, 22.619, 25.366], [2.682, 18.882, 25.366], [5.837, 30.092, 25.366], [3.313, 26.356, 25.366], [3.944, 33.829, 25.366]]}, "structure_relaxed_by_DFT": {"cell_angstrom": [[4.417, 0.0, 0.0], [0.0, 26.156, 0.0], [0.0, 0.0, 30.866]], "elements": ["B", "B", "B", "B", "B", "B", "W", "W", "W", "W", "W", "W", "W", "W", "W", "W", "W", "W", "B", "B", "B", "B", "B", "B", "B", "B", "B", "B", "B", "B", "W", "W", "W", "W", "W", "W", "W", "W", "W", "W", "W", "W", "B", "B", "B", "B", "B", "B", "B", "B", "B", "B", "B", "B", "W", "W", "W", "W", "W", "W", "W", "W", "W", "W", "W", "W", "B", "B", "B", "B", "B", "B", "B", "B", "B", "B", "B", "B", "W", "W", "W", "W", "W", "W", "W", "W", "W", "W", "W", "W", "B", "B", "B", "B", "B", "B", "Bi", "Bi", "Bi", "Bi", "Bi", "Bi", "Bi", "Bi", "Bi", "Bi", "Bi", "Bi", "Bi", "Bi", "Bi", "Bi", "Bi", "Bi", "Bi", "Bi", "Bi", "Bi", "Bi", "Bi", "Bi", "Bi", "Bi", "Bi", "Bi", "Bi", "Bi", "Bi", "Bi", "Bi", "Bi", "Bi", "Bi", "Bi", "Bi", "Bi", "Bi", "Bi"], "positions_angstrom": [[3.302, 6.413, 5.5], [3.302, 15.132, 5.5], [3.302, 23.851, 5.5], [0.013, 2.053, 5.5], [0.013, 10.772, 5.5], [0.013, 19.491, 5.5], [2.204, 2.634, 5.838], [2.204, 11.353, 5.838], [2.204, 20.072, 5.838], [1.11, 6.994, 5.838], [1.11, 15.713, 5.838], [1.11, 24.432, 5.838], [3.298, 0.02, 6.148], [3.298, 8.739, 6.148], [3.298, 17.458, 6.148], [0.016, 4.379, 6.148], [0.016, 13.098, 6.148], [0.016, 21.817, 6.148], [2.252, 5.002, 5.744], [2.252, 13.721, 5.744], [2.252, 22.44, 5.744], [1.062, 0.642, 5.743], [1.062, 9.361, 5.743], [1.062, 18.08, 5.743], [1.091, 5.796, 7.663], [1.091, 14.515, 7.663], [1.091, 23.234, 7.663], [2.222, 1.437, 7.663], [2.222, 10.156, 7.663], [2.222, 18.874, 7.663], [0.025, 2.096, 7.854], [0.025, 10.815, 7.854], [0.025, 19.534, 7.854], [3.288, 6.456, 7.854], [3.288, 15.174, 7.854], [3.288, 23.893, 7.854], [1.104, 8.185, 8.246], [1.104, 16.904, 8.246], [1.104, 25.623, 8.246], [2.209, 3.826, 8.246], [2.209, 12.545, 8.246], [2.209, 21.264, 8.246], [0.0, 4.491, 8.42], [0.0, 13.21, 8.42], [0.0, 21.928, 8.42], [3.313, 0.132, 8.42], [3.313, 8.85, 8.42], [3.313, 17.569, 8.42], [3.3, 5.243, 9.812], [3.293, 13.962, 9.809], [3.295, 22.685, 9.815], [0.021, 0.886, 9.811], [0.011, 9.598, 9.813], [0.018, 18.325, 9.812], [2.24, 1.557, 9.953], [2.225, 10.265, 9.971], [2.233, 18.994, 9.969], [1.085, 5.915, 9.951], [1.077, 14.637, 9.966], [1.077, 23.356, 9.954], [3.294, 7.632, 10.364], [3.297, 16.364, 10.369], [3.288, 25.078, 10.36], [0.032, 3.276, 10.356], [0.016, 11.998, 10.354], [0.025, 20.72, 10.364], [2.213, 3.946, 10.532], [2.201, 12.668, 10.549], [2.208, 21.391, 10.542], [1.106, 8.313, 10.559], [1.108, 17.039, 10.569], [1.108, 25.751, 10.537], [1.083, 4.71, 12.367], [1.063, 13.4, 12.236], [1.07, 22.192, 12.338], [2.253, 0.374, 12.343], [2.221, 9.03, 12.28], [2.231, 17.782, 12.271], [0.024, 1.015, 12.031], [-0.002, 9.706, 12.086], [0.006, 18.476, 12.083], [3.312, 5.346, 12.033], [3.289, 14.073, 12.077], [3.301, 22.826, 12.038], [1.098, 7.052, 12.422], [1.079, 15.8, 12.429], [1.098, 24.566, 12.416], [2.232, 2.74, 12.404], [2.213, 11.435, 12.399], [2.223, 20.223, 12.422], [0.037, 3.324, 12.689], [0.02, 12.04, 12.663], [0.028, 20.794, 12.679], [3.3, 7.658, 12.688], [3.277, 16.398, 12.673], [3.298, 25.135, 12.689], [2.238, 14.119, 14.933], [3.634, 36.545, 14.926], [2.579, 20.962, 15.25], [4.778, 17.527, 14.931], [2.814, 28.818, 15.229], [5.238, 24.838, 15.276], [5.585, 32.784, 15.259], [2.592, 16.499, 16.816], [4.488, 12.779, 16.653], [3.013, 23.504, 16.855], [4.784, 19.909, 17.04], [3.341, 31.389, 16.805], [5.02, 27.461, 16.808], [5.847, 35.356, 16.836], [4.536, 15.143, 19.496], [2.012, 11.406, 19.496], [5.167, 22.616, 19.496], [2.643, 18.879, 19.496], [5.798, 30.089, 19.496], [3.274, 26.353, 19.496], [3.905, 33.826, 19.496], [2.222, 13.897, 21.109], [4.115, 36.317, 21.109], [2.853, 21.37, 21.109], [4.746, 17.634, 21.109], [3.484, 28.844, 21.109], [5.378, 25.107, 21.109], [6.009, 32.58, 21.109], [2.433, 16.388, 23.507], [4.326, 12.652, 23.507], [3.064, 23.862, 23.507], [4.957, 20.125, 23.507], [3.695, 31.335, 23.507], [5.588, 27.598, 23.507], [6.219, 35.072, 23.507], [4.536, 15.143, 25.12], [2.012, 11.406, 25.12], [5.167, 22.616, 25.12], [2.643, 18.879, 25.12], [5.798, 30.089, 25.12], [3.274, 26.353, 25.12], [3.905, 33.826, 25.12]]}, "work_of_adhesion_is_capped": "The calculated work to part is larger than the metal's own work of cohesion, so the work of adhesion is the latter. The work to part is the interface's, and a margin of under about 0.1 J/m² doesn't settle which would break first.", "run_times": ["search of a film's placings with PET-MAD (138 atoms): 109 s on 16 vCPUs (AMD EPYC).", "r²SCAN+rVV10 relaxation of a slab, 5 runs (42 to 138 atoms): 73 to 242 s each on 16 vCPUs (AMD EPYC, Intel Xeon)."]}